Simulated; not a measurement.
{"formula": "Y3Mn2Ni7", "space_group": "R-3m", "property": "plasma frequency and Fermi velocity", "method": {"name": "r²SCAN", "program": "The DFT code and BoltzTraP2 26.3.1", "known_error": "In our tests on 28 metals, its plasma frequencies missed the measured ones by 13% in the median and were mostly too high, most of all in the magnets Fe and FeSn, at 1.7 and 2.6 times the measured."}, "notes": ["BoltzTraP2 interpolated the bands from 484 irreducible k-points. The sums over the Fermi surface are at 300 K, without spin–orbit coupling. The plasma frequency is Drude's, unscreened. All electrons are taken to have one mean free path λ, which isn't calculated. Correlations that make electrons heavier are left out.", "These are the figures of the magnetic order that is given, and can change much with that order.", "The remaining notes are on the crystal's structure and ground state.", "r²SCAN can give a metal moments that are too large, or that the real one lacks, and can choose the wrong order."], "structure": {"cell": {"a": 5.076, "c": 24.044}, "sites": [["Y", "3a", 0, 0, 0], ["Y", "6c", 0, 0, 0.1391], ["Mn", "6c", 0, 0, 0.3327], ["Ni", "3b", 0, 0, 0.5], ["Ni", "18h", 0.1657, 0.8343, 0.4159]], "relaxed_in": "r²SCAN", "starting_structure": "a calculated one from the Alexandria database"}, "values": {"plasma_frequency_eV": 2.27, "rms_fermi_velocity_1e5_m_per_s": 2.28, "resistivity_times_mean_free_path_1e-16_ohm_m2": 24.5, "lowest_plasma_frequency_eV": 2.11, "highest_plasma_frequency_eV": 2.56, "resistivity_times_mean_free_path_along_best_axis_1e-16_ohm_m2": 19.5, "resistivity_times_mean_free_path_along_worst_axis_1e-16_ohm_m2": 28.1}, "ground_state": {"method": "r²SCAN", "program": "dft", "energy_above_hull_meV_per_atom": 0, "magnetic_order": "antiferromagnetic"}, "notes_on_the_results": {"notes": ["The plasma frequency is 2.11 eV in the ab plane and 2.56 along c, with a root mean square of 2.27. On their own k-mesh, these sums have 0.56 states per eV and atom at the Fermi level.", "The resistivity times λ is 28.1 × 10⁻¹⁶ Ω m² in the ab plane and 19.5 along c, with a harmonic mean of 24.5."]}, "run_times": {"this_property": ["r²SCAN single point with band energies, 12 runs (24 atoms, 256 k-points, spin-polarised): from 53 s (bands at 30 k-points) to 2.2 min (bands at 160 k-points) on 16 vCPUs (AMD EPYC), summing to 19 min.", "BoltzTraP2, band interpolation and Boltzmann transport, 4 runs (24 atoms): from 5 s (28 bands, 30 irreducible k-points) to 11 s (28 bands, 484 irreducible k-points) on 4 vCPUs (AMD EPYC), summing to 29 s.", "Together these used 5.2 vCPU-hours."]}}